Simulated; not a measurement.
{"formula": "CrAs", "space_group": "Pnma", "property": "the elastic constants, and the bulk, shear and Young's moduli", "method": {"name": "small strains, starting from the crystal as relaxed in vdW-DF-cx", "program": "VASP 6.6.1", "run_in": "vdW-DF-cx", "as_run": ["VASP strained the relaxed crystal, in vdW-DF-cx."], "in_general": "The cell is strained slightly along each independent direction, its atoms are relaxed, and the elastic constants are read from the stresses, in the ground state's own method and magnetic order. The moduli are Hill's means for a dense polycrystal at 0 K. They say how a perfect crystal gives at first, and nothing of when it yields or breaks. Our DFT code, VASP or ABINIT gives the forces and stresses, and our own scripts fit the constants to them. Outside our DFT code they also relax the atoms, and they correct VASP's stress for its cutoff."}, "notes": ["VASP strained the relaxed crystal, in vdW-DF-cx."], "values": {"bulk_modulus_in_GPa": 99, "shear_modulus_in_GPa": 77, "Young's_modulus_in_GPa": 183}, "structure": {"cell": {"a": 5.481, "b": 3.57, "c": 6.039}, "sites": [["Cr", "4c", 0.0115, 0.25, 0.1957], ["As", "4c", 0.1938, 0.25, 0.5826]], "relaxed_in": "vdW-DF-cx", "starting_structure": "a measured one from the Crystallography Open Database"}, "notes_on_the_results": {"notes": ["Elastic constants in GPa (atoms relaxed under strains of about 2%, x along a and y in the plane of a and b): C₁₁ = 194, C₁₂ = 72.6, C₁₃ = 65.2, C₂₂ = 152, C₂₃ = 52.3, C₃₃ = 173, C₄₄ = 56.0, C₅₅ = 122, C₆₆ = 129.", "A polycrystal, by Hill's mean: bulk modulus 99.1 GPa, shear modulus 76.9 GPa, Young's modulus 183 GPa, Poisson's ratio 0.19."]}, "run_times": {"this_calculation": ["The learned potential PET-OMat, finite-difference Hessian to precondition DFT's relaxation, 7 runs (8 atoms): 9 to 11 s each on 4 vCPUs (Intel Xeon), summing to 65 s.", "VASP, vdW-DF-cx relaxation in a fixed cell for the elastic constants, 7 runs (8 atoms, 2,717 k-points, spin-polarised): from 44 min (2 steps) to 4.0 h (4 steps) on 16 vCPUs, summing to 16 h.", "Together these used 258 vCPU-hours."]}}